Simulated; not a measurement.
{"series": "XPS shifts: oxygen vacancies in amorphous In–Ga–Zn oxides with In:Zn = 3:1", "what_changes": "Ga's share of the cations, and the rate of cooling where the members' names differ in it", "about": "These values are gathered from the members' own records, and the series may have further members that aren't given here. A pair of members is compared in the methods that have both. The methods disagree on it if two put it in opposite orders, each by more than any stated margin, and it's otherwise too close to tell if one is within that margin. Signs are counted likewise. A percentage is null where the mean size is within the margin. Agreement between methods doesn't show that they're right.", "quantities": [{"quantity": "the mean over a film of the Ga 2p shift of a metal with a share of the trapped electrons at charge 0, with the hole, in eV", "methods_and_checks": ["Plane-wave PAW DFT in VASP 6.6.1, with the potentials In_d, Ga_d_GW, Zn, O and H, at 450 eV, in a periodic amorphous cell of about 72 metal atoms, made self-consistent at the one k-point (¼, ¼, ¼). Each run begins with a rough one in PBEsol, which in a charged cell gives a BRMIX warning, as it starts from neutral atoms. Every run is a single point at a structure that r²SCAN relaxed in our DFT code, in a cell that a learned potential had quenched. A defect's structure is a minimum from a search about one site. It needn't be the lowest there, nor its charge the stable one. The cell has one defect for about 100 O, and a uniform background cancels any charge. Its O are matched to the perfect film's by the least movement, which also names any vacant site, and a distance from the defect is from the nearest of that site and its H. r²SCAN and LAK are meta-GGAs, and HSE06 is a screened hybrid. A shift is a core electron's binding energy, as XPS sees it, less its element's mean in the perfect cell. An initial-state shift has no hole, and is that of the depth of r²SCAN's 1s level, for the metals too. A shift with the hole comes from the cost in total energy of taking an electron from one atom's O 1s, In 3d, Ga 2p or Zn 2p shell and out of the cell, while the valence electrons relax, without spin, and the atoms and the other core electrons are held. That cost less the 1s level's depth is set against its mean over eight O, or two atoms of that metal, drawn at random from the perfect cell, and the difference is added to the initial-state shift. A defect's cell is aligned with the perfect one on the levels of the half of the atoms that lie furthest from the defect. The atoms described are any hydroxyl's O, the nearest metal to any H on metal and, where electrons are trapped, the nearby metal or pair of metals whose spheres gain most s electrons in r²SCAN. Beside an H, those must also match the metals that hold the electrons in our DFT code. If that leaves no O or no metal, the most changed one is added, which is that within 4 Å whose 1s level the defect moves most, up or down. In, Ga and Zn count as bonded to O within 2.65, 2.35 and 2.5 Å, and to H within 2.45, 2.2 and 2.25, and H to O within 1.3. An initial-state shift can have the wrong sign beside a defect: in our first 450 or so defects, r²SCAN's hole added 0.4 to 1.0 eV at a hydroxyl, and took 0.3 to 1.0 eV from a metal with trapped electrons, 0.2 ± 0.1 from a hydride's metal and 0.1 ± 0.2 from an O beside a vacancy. Beside a charged defect that was alone, with no free carriers, the shifts would be roughly 0.2 eV higher for each positive charge and lower for each negative one, which can be 100% of them, and that isn't added. The few drawn atoms leave the zero of the shifts with a hole unsure by about 0.04 eV, or 8% of a shift of 0.5 eV. In five defects' cells, a cutoff of 600 eV or four k-points moved r²SCAN's shifts by at most 0.01 eV, or 2% of their mean size. Between gases, such shifts were within about 5% of those of PySCF with all electrons, though each metal had only two or three gases. No larger cell was tried, and no second code has repeated a film. Against hydroxyls' measured O 1s shifts in eight crystalline hydroxides and oxyhydroxides, r²SCAN's were 14% (0.16 eV) off on average, mostly too small, which passes our bar of 25%. LAK's and HSE06's were 12% off. In amorphous InGaZnO₄, ZnGa₂O₄ and ZnAl₂O₄, seven separations of O 1s from a metal's line, less the same in that metal's own oxide, were 92% (0.23 eV) off in r²SCAN, which misses that bar, though the sources themselves scatter by 0.1 to 0.3 eV. The shifts of metal–metal bonds in GaSe and InSe had the right sign and were 33% too small, but are too few for a test. No shift at a vacancy or a hydride was checked. Sites with no such form, which can be most of them, give no value. Two sites that lead to one form count once, and a quantity is over those that have it in all its methods. The methods share their atoms, so they can agree on a difference that is only the sample's scatter."], "members": [{"member": "In:Ga:Zn = 3:1:1, cooled at 10 K/ps", "note": "Over 10 values, with a standard error of about 0.09. In 3, the form is shallow in r²SCAN, and may ionise in a larger cell. In 1, the form lies over another that a wider search found at its site. In 1, the form leaves a lasting rearrangement of the film.", "r²SCAN": -0.31, "LAK": -0.34, "HSE06": -0.33}, {"member": "In:Ga:Zn = 3:2:1, cooled at 10 K/ps", "note": "Over 19 values, with a standard error of about 0.05. In 2, the form relaxes to another structure in HSE06. In 2, the form leaves a lasting rearrangement of the film.", "r²SCAN": -0.47, "LAK": -0.5, "HSE06": -0.52}], "agreement": {"margin": 0.13, "all methods": {"on_each_member's_sign": {"agree": 2, "disagree": 0}, "on_each_pair's_order": {"agree": 1, "disagree": 0}}, "LAK against r²SCAN": {"on_each_member's_sign": {"agree": 2, "disagree": 0}, "on_each_pair's_order": {"agree": 1, "disagree": 0}, "mean_difference": -0.03, "mean_absolute_difference_as_percent_of_the_mean_size": 7.7, "mean_absolute_difference_in_changes_between_members_as_percent_of_their_mean_size": 0.0}, "HSE06 against r²SCAN": {"on_each_member's_sign": {"agree": 2, "disagree": 0}, "on_each_pair's_order": {"agree": 1, "disagree": 0}, "mean_difference": -0.035, "mean_absolute_difference_as_percent_of_the_mean_size": 9.0, "mean_absolute_difference_in_changes_between_members_as_percent_of_their_mean_size": 18.8}}}, {"quantity": "the mean over a film of the In 3d shift of a metal with a share of the trapped electrons at charge 0, with the hole, in eV", "methods_and_checks": ["Plane-wave PAW DFT in VASP 6.6.1, with the potentials In_d, Ga_d_GW, Zn, O and H, at 450 eV, in a periodic amorphous cell of about 72 metal atoms, made self-consistent at the one k-point (¼, ¼, ¼). Each run begins with a rough one in PBEsol, which in a charged cell gives a BRMIX warning, as it starts from neutral atoms. Every run is a single point at a structure that r²SCAN relaxed in our DFT code, in a cell that a learned potential had quenched. A defect's structure is a minimum from a search about one site. It needn't be the lowest there, nor its charge the stable one. The cell has one defect for about 100 O, and a uniform background cancels any charge. Its O are matched to the perfect film's by the least movement, which also names any vacant site, and a distance from the defect is from the nearest of that site and its H. r²SCAN and LAK are meta-GGAs, and HSE06 is a screened hybrid. A shift is a core electron's binding energy, as XPS sees it, less its element's mean in the perfect cell. An initial-state shift has no hole, and is that of the depth of r²SCAN's 1s level, for the metals too. A shift with the hole comes from the cost in total energy of taking an electron from one atom's O 1s, In 3d, Ga 2p or Zn 2p shell and out of the cell, while the valence electrons relax, without spin, and the atoms and the other core electrons are held. That cost less the 1s level's depth is set against its mean over eight O, or two atoms of that metal, drawn at random from the perfect cell, and the difference is added to the initial-state shift. A defect's cell is aligned with the perfect one on the levels of the half of the atoms that lie furthest from the defect. The atoms described are any hydroxyl's O, the nearest metal to any H on metal and, where electrons are trapped, the nearby metal or pair of metals whose spheres gain most s electrons in r²SCAN. Beside an H, those must also match the metals that hold the electrons in our DFT code. If that leaves no O or no metal, the most changed one is added, which is that within 4 Å whose 1s level the defect moves most, up or down. In, Ga and Zn count as bonded to O within 2.65, 2.35 and 2.5 Å, and to H within 2.45, 2.2 and 2.25, and H to O within 1.3. An initial-state shift can have the wrong sign beside a defect: in our first 450 or so defects, r²SCAN's hole added 0.4 to 1.0 eV at a hydroxyl, and took 0.3 to 1.0 eV from a metal with trapped electrons, 0.2 ± 0.1 from a hydride's metal and 0.1 ± 0.2 from an O beside a vacancy. Beside a charged defect that was alone, with no free carriers, the shifts would be roughly 0.2 eV higher for each positive charge and lower for each negative one, which can be 100% of them, and that isn't added. The few drawn atoms leave the zero of the shifts with a hole unsure by about 0.04 eV, or 8% of a shift of 0.5 eV. In five defects' cells, a cutoff of 600 eV or four k-points moved r²SCAN's shifts by at most 0.01 eV, or 2% of their mean size. Between gases, such shifts were within about 5% of those of PySCF with all electrons, though each metal had only two or three gases. No larger cell was tried, and no second code has repeated a film. Against hydroxyls' measured O 1s shifts in eight crystalline hydroxides and oxyhydroxides, r²SCAN's were 14% (0.16 eV) off on average, mostly too small, which passes our bar of 25%. LAK's and HSE06's were 12% off. In amorphous InGaZnO₄, ZnGa₂O₄ and ZnAl₂O₄, seven separations of O 1s from a metal's line, less the same in that metal's own oxide, were 92% (0.23 eV) off in r²SCAN, which misses that bar, though the sources themselves scatter by 0.1 to 0.3 eV. The shifts of metal–metal bonds in GaSe and InSe had the right sign and were 33% too small, but are too few for a test. No shift at a vacancy or a hydride was checked. Sites with no such form, which can be most of them, give no value. Two sites that lead to one form count once, and a quantity is over those that have it in all its methods. The methods share their atoms, so they can agree on a difference that is only the sample's scatter."], "members": [{"member": "In:Ga:Zn = 3:1:1, cooled at 10 K/ps", "note": "Over 39 values, with a standard error of about 0.04. In 9, the form is shallow in r²SCAN, and may ionise in a larger cell. In 1, the form lies over another that a wider search found at its site. In 7, the form leaves a lasting rearrangement of the film. In 2, the form relaxes to another structure in HSE06.", "r²SCAN": -0.24, "LAK": -0.26, "HSE06": -0.3}, {"member": "In:Ga:Zn = 3:2:1, cooled at 10 K/ps", "note": "Over 28 values, with a standard error of about 0.06. In 4, the form relaxes to another structure in HSE06. In 5, the form is shallow in r²SCAN, and may ionise in a larger cell. In 1, the form leaves a lasting rearrangement of the film.", "r²SCAN": -0.38, "LAK": -0.39, "HSE06": -0.46}], "agreement": {"margin": 0.08, "all methods": {"on_each_member's_sign": {"agree": 2, "disagree": 0}, "on_each_pair's_order": {"agree": 1, "disagree": 0}}, "LAK against r²SCAN": {"on_each_member's_sign": {"agree": 2, "disagree": 0}, "on_each_pair's_order": {"agree": 1, "disagree": 0}, "mean_difference": -0.015, "mean_absolute_difference_as_percent_of_the_mean_size": 4.8, "mean_absolute_difference_in_changes_between_members_as_percent_of_their_mean_size": 7.1}, "HSE06 against r²SCAN": {"on_each_member's_sign": {"agree": 2, "disagree": 0}, "on_each_pair's_order": {"agree": 1, "disagree": 0}, "mean_difference": -0.07, "mean_absolute_difference_as_percent_of_the_mean_size": 22.6, "mean_absolute_difference_in_changes_between_members_as_percent_of_their_mean_size": 14.3}}}, {"quantity": "the mean over a film of the In 3d shift of the most changed metal within 4 Å at charge +2, with the hole, in eV", "methods_and_checks": ["Plane-wave PAW DFT in VASP 6.6.1, with the potentials In_d, Ga_d_GW, Zn, O and H, at 450 eV, in a periodic amorphous cell of about 72 metal atoms, made self-consistent at the one k-point (¼, ¼, ¼). Each run begins with a rough one in PBEsol, which in a charged cell gives a BRMIX warning, as it starts from neutral atoms. Every run is a single point at a structure that r²SCAN relaxed in our DFT code, in a cell that a learned potential had quenched. A defect's structure is a minimum from a search about one site. It needn't be the lowest there, nor its charge the stable one. The cell has one defect for about 100 O, and a uniform background cancels any charge. Its O are matched to the perfect film's by the least movement, which also names any vacant site, and a distance from the defect is from the nearest of that site and its H. r²SCAN and LAK are meta-GGAs, and HSE06 is a screened hybrid. A shift is a core electron's binding energy, as XPS sees it, less its element's mean in the perfect cell. An initial-state shift has no hole, and is that of the depth of r²SCAN's 1s level, for the metals too. A shift with the hole comes from the cost in total energy of taking an electron from one atom's O 1s, In 3d, Ga 2p or Zn 2p shell and out of the cell, while the valence electrons relax, without spin, and the atoms and the other core electrons are held. That cost less the 1s level's depth is set against its mean over eight O, or two atoms of that metal, drawn at random from the perfect cell, and the difference is added to the initial-state shift. A defect's cell is aligned with the perfect one on the levels of the half of the atoms that lie furthest from the defect. The atoms described are any hydroxyl's O, the nearest metal to any H on metal and, where electrons are trapped, the nearby metal or pair of metals whose spheres gain most s electrons in r²SCAN. Beside an H, those must also match the metals that hold the electrons in our DFT code. If that leaves no O or no metal, the most changed one is added, which is that within 4 Å whose 1s level the defect moves most, up or down. In, Ga and Zn count as bonded to O within 2.65, 2.35 and 2.5 Å, and to H within 2.45, 2.2 and 2.25, and H to O within 1.3. An initial-state shift can have the wrong sign beside a defect: in our first 450 or so defects, r²SCAN's hole added 0.4 to 1.0 eV at a hydroxyl, and took 0.3 to 1.0 eV from a metal with trapped electrons, 0.2 ± 0.1 from a hydride's metal and 0.1 ± 0.2 from an O beside a vacancy. Beside a charged defect that was alone, with no free carriers, the shifts would be roughly 0.2 eV higher for each positive charge and lower for each negative one, which can be 100% of them, and that isn't added. The few drawn atoms leave the zero of the shifts with a hole unsure by about 0.04 eV, or 8% of a shift of 0.5 eV. In five defects' cells, a cutoff of 600 eV or four k-points moved r²SCAN's shifts by at most 0.01 eV, or 2% of their mean size. Between gases, such shifts were within about 5% of those of PySCF with all electrons, though each metal had only two or three gases. No larger cell was tried, and no second code has repeated a film. Against hydroxyls' measured O 1s shifts in eight crystalline hydroxides and oxyhydroxides, r²SCAN's were 14% (0.16 eV) off on average, mostly too small, which passes our bar of 25%. LAK's and HSE06's were 12% off. In amorphous InGaZnO₄, ZnGa₂O₄ and ZnAl₂O₄, seven separations of O 1s from a metal's line, less the same in that metal's own oxide, were 92% (0.23 eV) off in r²SCAN, which misses that bar, though the sources themselves scatter by 0.1 to 0.3 eV. The shifts of metal–metal bonds in GaSe and InSe had the right sign and were 33% too small, but are too few for a test. No shift at a vacancy or a hydride was checked. Sites with no such form, which can be most of them, give no value. Two sites that lead to one form count once, and a quantity is over those that have it in all its methods. The methods share their atoms, so they can agree on a difference that is only the sample's scatter."], "members": [{"member": "In:Ga:Zn = 3:1:1, cooled at 10 K/ps", "note": "Over 23 values, with a standard error of about 0.06. In 8, the form leaves a lasting rearrangement of the film. In 1, the form relaxes to another structure in HSE06. In 5, the form lies over another that a wider search found at its site.", "r²SCAN": 0.49, "LAK": 0.49, "HSE06": 0.54}, {"member": "In:Ga:Zn = 3:2:1, cooled at 10 K/ps", "note": "Over 18 values, with a standard error of about 0.04. In 3, the form lies over another that a wider search found at its site. In 2, the form leaves a lasting rearrangement of the film. In 1, the form relaxes to another structure in HSE06.", "r²SCAN": 0.44, "LAK": 0.44, "HSE06": 0.49}], "agreement": {"margin": 0.09, "all methods": {"on_each_member's_sign": {"agree": 2, "disagree": 0}, "on_each_pair's_order": {"agree": 0, "disagree": 0, "too_close_to_tell": 1}}, "LAK against r²SCAN": {"on_each_member's_sign": {"agree": 2, "disagree": 0}, "on_each_pair's_order": {"agree": 0, "disagree": 0, "too_close_to_tell": 1}, "mean_difference": 0.0, "mean_absolute_difference_as_percent_of_the_mean_size": 0.0, "mean_absolute_difference_in_changes_between_members_as_percent_of_their_mean_size": null}, "HSE06 against r²SCAN": {"on_each_member's_sign": {"agree": 2, "disagree": 0}, "on_each_pair's_order": {"agree": 0, "disagree": 0, "too_close_to_tell": 1}, "mean_difference": 0.05, "mean_absolute_difference_as_percent_of_the_mean_size": 10.8, "mean_absolute_difference_in_changes_between_members_as_percent_of_their_mean_size": null}}}, {"quantity": "the mean over a film of the O 1s shift of the most changed O within 4 Å at charge +2, with the hole, in eV", "methods_and_checks": ["Plane-wave PAW DFT in VASP 6.6.1, with the potentials In_d, Ga_d_GW, Zn, O and H, at 450 eV, in a periodic amorphous cell of about 72 metal atoms, made self-consistent at the one k-point (¼, ¼, ¼). Each run begins with a rough one in PBEsol, which in a charged cell gives a BRMIX warning, as it starts from neutral atoms. Every run is a single point at a structure that r²SCAN relaxed in our DFT code, in a cell that a learned potential had quenched. A defect's structure is a minimum from a search about one site. It needn't be the lowest there, nor its charge the stable one. The cell has one defect for about 100 O, and a uniform background cancels any charge. Its O are matched to the perfect film's by the least movement, which also names any vacant site, and a distance from the defect is from the nearest of that site and its H. r²SCAN and LAK are meta-GGAs, and HSE06 is a screened hybrid. A shift is a core electron's binding energy, as XPS sees it, less its element's mean in the perfect cell. An initial-state shift has no hole, and is that of the depth of r²SCAN's 1s level, for the metals too. A shift with the hole comes from the cost in total energy of taking an electron from one atom's O 1s, In 3d, Ga 2p or Zn 2p shell and out of the cell, while the valence electrons relax, without spin, and the atoms and the other core electrons are held. That cost less the 1s level's depth is set against its mean over eight O, or two atoms of that metal, drawn at random from the perfect cell, and the difference is added to the initial-state shift. A defect's cell is aligned with the perfect one on the levels of the half of the atoms that lie furthest from the defect. The atoms described are any hydroxyl's O, the nearest metal to any H on metal and, where electrons are trapped, the nearby metal or pair of metals whose spheres gain most s electrons in r²SCAN. Beside an H, those must also match the metals that hold the electrons in our DFT code. If that leaves no O or no metal, the most changed one is added, which is that within 4 Å whose 1s level the defect moves most, up or down. In, Ga and Zn count as bonded to O within 2.65, 2.35 and 2.5 Å, and to H within 2.45, 2.2 and 2.25, and H to O within 1.3. An initial-state shift can have the wrong sign beside a defect: in our first 450 or so defects, r²SCAN's hole added 0.4 to 1.0 eV at a hydroxyl, and took 0.3 to 1.0 eV from a metal with trapped electrons, 0.2 ± 0.1 from a hydride's metal and 0.1 ± 0.2 from an O beside a vacancy. Beside a charged defect that was alone, with no free carriers, the shifts would be roughly 0.2 eV higher for each positive charge and lower for each negative one, which can be 100% of them, and that isn't added. The few drawn atoms leave the zero of the shifts with a hole unsure by about 0.04 eV, or 8% of a shift of 0.5 eV. In five defects' cells, a cutoff of 600 eV or four k-points moved r²SCAN's shifts by at most 0.01 eV, or 2% of their mean size. Between gases, such shifts were within about 5% of those of PySCF with all electrons, though each metal had only two or three gases. No larger cell was tried, and no second code has repeated a film. Against hydroxyls' measured O 1s shifts in eight crystalline hydroxides and oxyhydroxides, r²SCAN's were 14% (0.16 eV) off on average, mostly too small, which passes our bar of 25%. LAK's and HSE06's were 12% off. In amorphous InGaZnO₄, ZnGa₂O₄ and ZnAl₂O₄, seven separations of O 1s from a metal's line, less the same in that metal's own oxide, were 92% (0.23 eV) off in r²SCAN, which misses that bar, though the sources themselves scatter by 0.1 to 0.3 eV. The shifts of metal–metal bonds in GaSe and InSe had the right sign and were 33% too small, but are too few for a test. No shift at a vacancy or a hydride was checked. Sites with no such form, which can be most of them, give no value. Two sites that lead to one form count once, and a quantity is over those that have it in all its methods. The methods share their atoms, so they can agree on a difference that is only the sample's scatter."], "members": [{"member": "In:Ga:Zn = 3:1:1, cooled at 10 K/ps", "note": "Over 34 values, with a standard error of about 0.06. In 10, the form leaves a lasting rearrangement of the film. In 1, the form relaxes to another structure in HSE06. In 5, the form lies over another that a wider search found at its site.", "r²SCAN": 0.51, "LAK": 0.52, "HSE06": 0.53}, {"member": "In:Ga:Zn = 3:2:1, cooled at 10 K/ps", "note": "Over 36 values, with a standard error of about 0.09. In 7, the form lies over another that a wider search found at its site. In 11, the form leaves a lasting rearrangement of the film. In 1, the form relaxes to another structure in HSE06.", "r²SCAN": 0.38, "LAK": 0.39, "HSE06": 0.41}], "agreement": {"margin": 0.12, "all methods": {"on_each_member's_sign": {"agree": 2, "disagree": 0}, "on_each_pair's_order": {"agree": 0, "disagree": 0, "too_close_to_tell": 1}}, "LAK against r²SCAN": {"on_each_member's_sign": {"agree": 2, "disagree": 0}, "on_each_pair's_order": {"agree": 1, "disagree": 0}, "mean_difference": 0.01, "mean_absolute_difference_as_percent_of_the_mean_size": 2.2, "mean_absolute_difference_in_changes_between_members_as_percent_of_their_mean_size": 0.0}, "HSE06 against r²SCAN": {"on_each_member's_sign": {"agree": 2, "disagree": 0}, "on_each_pair's_order": {"agree": 0, "disagree": 0, "too_close_to_tell": 1}, "mean_difference": 0.025, "mean_absolute_difference_as_percent_of_the_mean_size": 5.6, "mean_absolute_difference_in_changes_between_members_as_percent_of_their_mean_size": 7.7}}}, {"quantity": "the mean over a film of the O 1s shift of the most changed O within 4 Å at charge 0, with the hole, in eV", "methods_and_checks": ["Plane-wave PAW DFT in VASP 6.6.1, with the potentials In_d, Ga_d_GW, Zn, O and H, at 450 eV, in a periodic amorphous cell of about 72 metal atoms, made self-consistent at the one k-point (¼, ¼, ¼). Each run begins with a rough one in PBEsol, which in a charged cell gives a BRMIX warning, as it starts from neutral atoms. Every run is a single point at a structure that r²SCAN relaxed in our DFT code, in a cell that a learned potential had quenched. A defect's structure is a minimum from a search about one site. It needn't be the lowest there, nor its charge the stable one. The cell has one defect for about 100 O, and a uniform background cancels any charge. Its O are matched to the perfect film's by the least movement, which also names any vacant site, and a distance from the defect is from the nearest of that site and its H. r²SCAN and LAK are meta-GGAs, and HSE06 is a screened hybrid. A shift is a core electron's binding energy, as XPS sees it, less its element's mean in the perfect cell. An initial-state shift has no hole, and is that of the depth of r²SCAN's 1s level, for the metals too. A shift with the hole comes from the cost in total energy of taking an electron from one atom's O 1s, In 3d, Ga 2p or Zn 2p shell and out of the cell, while the valence electrons relax, without spin, and the atoms and the other core electrons are held. That cost less the 1s level's depth is set against its mean over eight O, or two atoms of that metal, drawn at random from the perfect cell, and the difference is added to the initial-state shift. A defect's cell is aligned with the perfect one on the levels of the half of the atoms that lie furthest from the defect. The atoms described are any hydroxyl's O, the nearest metal to any H on metal and, where electrons are trapped, the nearby metal or pair of metals whose spheres gain most s electrons in r²SCAN. Beside an H, those must also match the metals that hold the electrons in our DFT code. If that leaves no O or no metal, the most changed one is added, which is that within 4 Å whose 1s level the defect moves most, up or down. In, Ga and Zn count as bonded to O within 2.65, 2.35 and 2.5 Å, and to H within 2.45, 2.2 and 2.25, and H to O within 1.3. An initial-state shift can have the wrong sign beside a defect: in our first 450 or so defects, r²SCAN's hole added 0.4 to 1.0 eV at a hydroxyl, and took 0.3 to 1.0 eV from a metal with trapped electrons, 0.2 ± 0.1 from a hydride's metal and 0.1 ± 0.2 from an O beside a vacancy. Beside a charged defect that was alone, with no free carriers, the shifts would be roughly 0.2 eV higher for each positive charge and lower for each negative one, which can be 100% of them, and that isn't added. The few drawn atoms leave the zero of the shifts with a hole unsure by about 0.04 eV, or 8% of a shift of 0.5 eV. In five defects' cells, a cutoff of 600 eV or four k-points moved r²SCAN's shifts by at most 0.01 eV, or 2% of their mean size. Between gases, such shifts were within about 5% of those of PySCF with all electrons, though each metal had only two or three gases. No larger cell was tried, and no second code has repeated a film. Against hydroxyls' measured O 1s shifts in eight crystalline hydroxides and oxyhydroxides, r²SCAN's were 14% (0.16 eV) off on average, mostly too small, which passes our bar of 25%. LAK's and HSE06's were 12% off. In amorphous InGaZnO₄, ZnGa₂O₄ and ZnAl₂O₄, seven separations of O 1s from a metal's line, less the same in that metal's own oxide, were 92% (0.23 eV) off in r²SCAN, which misses that bar, though the sources themselves scatter by 0.1 to 0.3 eV. The shifts of metal–metal bonds in GaSe and InSe had the right sign and were 33% too small, but are too few for a test. No shift at a vacancy or a hydride was checked. Sites with no such form, which can be most of them, give no value. Two sites that lead to one form count once, and a quantity is over those that have it in all its methods. The methods share their atoms, so they can agree on a difference that is only the sample's scatter."], "members": [{"member": "In:Ga:Zn = 3:1:1, cooled at 10 K/ps", "note": "Over 31 values, with a standard error of about 0.08. In 9, the form is shallow in r²SCAN, and may ionise in a larger cell. In 1, the form lies over another that a wider search found at its site. In 5, the form leaves a lasting rearrangement of the film. In 1, the form relaxes to another structure in HSE06.", "r²SCAN": 0.1, "LAK": 0.08, "HSE06": 0.08}, {"member": "In:Ga:Zn = 3:2:1, cooled at 10 K/ps", "note": "Over 32 values, with a standard error of about 0.08. In 3, the form relaxes to another structure in HSE06. In 5, the form is shallow in r²SCAN, and may ionise in a larger cell. In 2, the form leaves a lasting rearrangement of the film.", "r²SCAN": -0.07, "LAK": -0.09, "HSE06": -0.09}], "agreement": {"margin": 0.11, "all methods": {"on_each_member's_sign": {"agree": 0, "disagree": 0, "too_close_to_tell": 2}, "on_each_pair's_order": {"agree": 1, "disagree": 0}}, "LAK against r²SCAN": {"on_each_member's_sign": {"agree": 0, "disagree": 0, "too_close_to_tell": 2}, "on_each_pair's_order": {"agree": 1, "disagree": 0}, "mean_difference": -0.02, "mean_absolute_difference_as_percent_of_the_mean_size": null, "mean_absolute_difference_in_changes_between_members_as_percent_of_their_mean_size": 0.0}, "HSE06 against r²SCAN": {"on_each_member's_sign": {"agree": 0, "disagree": 0, "too_close_to_tell": 2}, "on_each_pair's_order": {"agree": 1, "disagree": 0}, "mean_difference": -0.02, "mean_absolute_difference_as_percent_of_the_mean_size": null, "mean_absolute_difference_in_changes_between_members_as_percent_of_their_mean_size": 0.0}}}, {"quantity": "the mean over a film of the Zn 2p shift of the most changed metal within 4 Å at charge +2, with the hole, in eV", "methods_and_checks": ["Plane-wave PAW DFT in VASP 6.6.1, with the potentials In_d, Ga_d_GW, Zn, O and H, at 450 eV, in a periodic amorphous cell of about 72 metal atoms, made self-consistent at the one k-point (¼, ¼, ¼). Each run begins with a rough one in PBEsol, which in a charged cell gives a BRMIX warning, as it starts from neutral atoms. Every run is a single point at a structure that r²SCAN relaxed in our DFT code, in a cell that a learned potential had quenched. A defect's structure is a minimum from a search about one site. It needn't be the lowest there, nor its charge the stable one. The cell has one defect for about 100 O, and a uniform background cancels any charge. Its O are matched to the perfect film's by the least movement, which also names any vacant site, and a distance from the defect is from the nearest of that site and its H. r²SCAN and LAK are meta-GGAs, and HSE06 is a screened hybrid. A shift is a core electron's binding energy, as XPS sees it, less its element's mean in the perfect cell. An initial-state shift has no hole, and is that of the depth of r²SCAN's 1s level, for the metals too. A shift with the hole comes from the cost in total energy of taking an electron from one atom's O 1s, In 3d, Ga 2p or Zn 2p shell and out of the cell, while the valence electrons relax, without spin, and the atoms and the other core electrons are held. That cost less the 1s level's depth is set against its mean over eight O, or two atoms of that metal, drawn at random from the perfect cell, and the difference is added to the initial-state shift. A defect's cell is aligned with the perfect one on the levels of the half of the atoms that lie furthest from the defect. The atoms described are any hydroxyl's O, the nearest metal to any H on metal and, where electrons are trapped, the nearby metal or pair of metals whose spheres gain most s electrons in r²SCAN. Beside an H, those must also match the metals that hold the electrons in our DFT code. If that leaves no O or no metal, the most changed one is added, which is that within 4 Å whose 1s level the defect moves most, up or down. In, Ga and Zn count as bonded to O within 2.65, 2.35 and 2.5 Å, and to H within 2.45, 2.2 and 2.25, and H to O within 1.3. An initial-state shift can have the wrong sign beside a defect: in our first 450 or so defects, r²SCAN's hole added 0.4 to 1.0 eV at a hydroxyl, and took 0.3 to 1.0 eV from a metal with trapped electrons, 0.2 ± 0.1 from a hydride's metal and 0.1 ± 0.2 from an O beside a vacancy. Beside a charged defect that was alone, with no free carriers, the shifts would be roughly 0.2 eV higher for each positive charge and lower for each negative one, which can be 100% of them, and that isn't added. The few drawn atoms leave the zero of the shifts with a hole unsure by about 0.04 eV, or 8% of a shift of 0.5 eV. In five defects' cells, a cutoff of 600 eV or four k-points moved r²SCAN's shifts by at most 0.01 eV, or 2% of their mean size. Between gases, such shifts were within about 5% of those of PySCF with all electrons, though each metal had only two or three gases. No larger cell was tried, and no second code has repeated a film. Against hydroxyls' measured O 1s shifts in eight crystalline hydroxides and oxyhydroxides, r²SCAN's were 14% (0.16 eV) off on average, mostly too small, which passes our bar of 25%. LAK's and HSE06's were 12% off. In amorphous InGaZnO₄, ZnGa₂O₄ and ZnAl₂O₄, seven separations of O 1s from a metal's line, less the same in that metal's own oxide, were 92% (0.23 eV) off in r²SCAN, which misses that bar, though the sources themselves scatter by 0.1 to 0.3 eV. The shifts of metal–metal bonds in GaSe and InSe had the right sign and were 33% too small, but are too few for a test. No shift at a vacancy or a hydride was checked. Sites with no such form, which can be most of them, give no value. Two sites that lead to one form count once, and a quantity is over those that have it in all its methods. The methods share their atoms, so they can agree on a difference that is only the sample's scatter."], "members": [{"member": "In:Ga:Zn = 3:1:1, cooled at 10 K/ps", "note": "Over 8 values, with a standard error of about 0.10. In 2, the form leaves a lasting rearrangement of the film.", "r²SCAN": 0.62, "LAK": 0.63, "HSE06": 0.64}, {"member": "In:Ga:Zn = 3:2:1, cooled at 10 K/ps", "note": "Over 9 values, with a standard error of about 0.15. In 5, the form leaves a lasting rearrangement of the film. In 2, the form lies over another that a wider search found at its site.", "r²SCAN": 0.54, "LAK": 0.54, "HSE06": 0.57}], "agreement": {"margin": 0.21, "all methods": {"on_each_member's_sign": {"agree": 2, "disagree": 0}, "on_each_pair's_order": {"agree": 0, "disagree": 0, "too_close_to_tell": 1}}, "LAK against r²SCAN": {"on_each_member's_sign": {"agree": 2, "disagree": 0}, "on_each_pair's_order": {"agree": 0, "disagree": 0, "too_close_to_tell": 1}, "mean_difference": 0.005, "mean_absolute_difference_as_percent_of_the_mean_size": 0.9, "mean_absolute_difference_in_changes_between_members_as_percent_of_their_mean_size": null}, "HSE06 against r²SCAN": {"on_each_member's_sign": {"agree": 2, "disagree": 0}, "on_each_pair's_order": {"agree": 0, "disagree": 0, "too_close_to_tell": 1}, "mean_difference": 0.025, "mean_absolute_difference_as_percent_of_the_mean_size": 4.3, "mean_absolute_difference_in_changes_between_members_as_percent_of_their_mean_size": null}}}, {"quantity": "the mean over a film of the change from the perfect film in the mean initial-state shift of the O within 4 Å of the defect at charge +2, in eV", "methods_and_checks": ["Plane-wave PAW DFT in VASP 6.6.1, with the potentials In_d, Ga_d_GW, Zn, O and H, at 450 eV, in a periodic amorphous cell of about 72 metal atoms, made self-consistent at the one k-point (¼, ¼, ¼). Each run begins with a rough one in PBEsol, which in a charged cell gives a BRMIX warning, as it starts from neutral atoms. Every run is a single point at a structure that r²SCAN relaxed in our DFT code, in a cell that a learned potential had quenched. A defect's structure is a minimum from a search about one site. It needn't be the lowest there, nor its charge the stable one. The cell has one defect for about 100 O, and a uniform background cancels any charge. Its O are matched to the perfect film's by the least movement, which also names any vacant site, and a distance from the defect is from the nearest of that site and its H. r²SCAN and LAK are meta-GGAs, and HSE06 is a screened hybrid. A shift is a core electron's binding energy, as XPS sees it, less its element's mean in the perfect cell. An initial-state shift has no hole, and is that of the depth of r²SCAN's 1s level, for the metals too. A shift with the hole comes from the cost in total energy of taking an electron from one atom's O 1s, In 3d, Ga 2p or Zn 2p shell and out of the cell, while the valence electrons relax, without spin, and the atoms and the other core electrons are held. That cost less the 1s level's depth is set against its mean over eight O, or two atoms of that metal, drawn at random from the perfect cell, and the difference is added to the initial-state shift. A defect's cell is aligned with the perfect one on the levels of the half of the atoms that lie furthest from the defect. The atoms described are any hydroxyl's O, the nearest metal to any H on metal and, where electrons are trapped, the nearby metal or pair of metals whose spheres gain most s electrons in r²SCAN. Beside an H, those must also match the metals that hold the electrons in our DFT code. If that leaves no O or no metal, the most changed one is added, which is that within 4 Å whose 1s level the defect moves most, up or down. In, Ga and Zn count as bonded to O within 2.65, 2.35 and 2.5 Å, and to H within 2.45, 2.2 and 2.25, and H to O within 1.3. An initial-state shift can have the wrong sign beside a defect: in our first 450 or so defects, r²SCAN's hole added 0.4 to 1.0 eV at a hydroxyl, and took 0.3 to 1.0 eV from a metal with trapped electrons, 0.2 ± 0.1 from a hydride's metal and 0.1 ± 0.2 from an O beside a vacancy. Beside a charged defect that was alone, with no free carriers, the shifts would be roughly 0.2 eV higher for each positive charge and lower for each negative one, which can be 100% of them, and that isn't added. The few drawn atoms leave the zero of the shifts with a hole unsure by about 0.04 eV, or 8% of a shift of 0.5 eV. In five defects' cells, a cutoff of 600 eV or four k-points moved r²SCAN's shifts by at most 0.01 eV, or 2% of their mean size. Between gases, such shifts were within about 5% of those of PySCF with all electrons, though each metal had only two or three gases. No larger cell was tried, and no second code has repeated a film. Against hydroxyls' measured O 1s shifts in eight crystalline hydroxides and oxyhydroxides, r²SCAN's were 14% (0.16 eV) off on average, mostly too small, which passes our bar of 25%. LAK's and HSE06's were 12% off. In amorphous InGaZnO₄, ZnGa₂O₄ and ZnAl₂O₄, seven separations of O 1s from a metal's line, less the same in that metal's own oxide, were 92% (0.23 eV) off in r²SCAN, which misses that bar, though the sources themselves scatter by 0.1 to 0.3 eV. The shifts of metal–metal bonds in GaSe and InSe had the right sign and were 33% too small, but are too few for a test. No shift at a vacancy or a hydride was checked. Sites with no such form, which can be most of them, give no value. Two sites that lead to one form count once, and a quantity is over those that have it in all its methods. The methods share their atoms, so they can agree on a difference that is only the sample's scatter."], "members": [{"member": "In:Ga:Zn = 3:1:1, cooled at 10 K/ps", "note": "Over 34 values, with a standard error of about 0.02. In 10, the form leaves a lasting rearrangement of the film. In 1, the form relaxes to another structure in HSE06. In 5, the form lies over another that a wider search found at its site.", "r²SCAN": 0.21}, {"member": "In:Ga:Zn = 3:2:1, cooled at 10 K/ps", "note": "Over 36 values, with a standard error of about 0.02. In 7, the form lies over another that a wider search found at its site. In 11, the form leaves a lasting rearrangement of the film. In 1, the form relaxes to another structure in HSE06.", "r²SCAN": 0.16}]}, {"quantity": "the mean over a film of the change from the perfect film in the mean initial-state shift of the O within 4 Å of the defect at charge 0, in eV", "methods_and_checks": ["Plane-wave PAW DFT in VASP 6.6.1, with the potentials In_d, Ga_d_GW, Zn, O and H, at 450 eV, in a periodic amorphous cell of about 72 metal atoms, made self-consistent at the one k-point (¼, ¼, ¼). Each run begins with a rough one in PBEsol, which in a charged cell gives a BRMIX warning, as it starts from neutral atoms. Every run is a single point at a structure that r²SCAN relaxed in our DFT code, in a cell that a learned potential had quenched. A defect's structure is a minimum from a search about one site. It needn't be the lowest there, nor its charge the stable one. The cell has one defect for about 100 O, and a uniform background cancels any charge. Its O are matched to the perfect film's by the least movement, which also names any vacant site, and a distance from the defect is from the nearest of that site and its H. r²SCAN and LAK are meta-GGAs, and HSE06 is a screened hybrid. A shift is a core electron's binding energy, as XPS sees it, less its element's mean in the perfect cell. An initial-state shift has no hole, and is that of the depth of r²SCAN's 1s level, for the metals too. A shift with the hole comes from the cost in total energy of taking an electron from one atom's O 1s, In 3d, Ga 2p or Zn 2p shell and out of the cell, while the valence electrons relax, without spin, and the atoms and the other core electrons are held. That cost less the 1s level's depth is set against its mean over eight O, or two atoms of that metal, drawn at random from the perfect cell, and the difference is added to the initial-state shift. A defect's cell is aligned with the perfect one on the levels of the half of the atoms that lie furthest from the defect. The atoms described are any hydroxyl's O, the nearest metal to any H on metal and, where electrons are trapped, the nearby metal or pair of metals whose spheres gain most s electrons in r²SCAN. Beside an H, those must also match the metals that hold the electrons in our DFT code. If that leaves no O or no metal, the most changed one is added, which is that within 4 Å whose 1s level the defect moves most, up or down. In, Ga and Zn count as bonded to O within 2.65, 2.35 and 2.5 Å, and to H within 2.45, 2.2 and 2.25, and H to O within 1.3. An initial-state shift can have the wrong sign beside a defect: in our first 450 or so defects, r²SCAN's hole added 0.4 to 1.0 eV at a hydroxyl, and took 0.3 to 1.0 eV from a metal with trapped electrons, 0.2 ± 0.1 from a hydride's metal and 0.1 ± 0.2 from an O beside a vacancy. Beside a charged defect that was alone, with no free carriers, the shifts would be roughly 0.2 eV higher for each positive charge and lower for each negative one, which can be 100% of them, and that isn't added. The few drawn atoms leave the zero of the shifts with a hole unsure by about 0.04 eV, or 8% of a shift of 0.5 eV. In five defects' cells, a cutoff of 600 eV or four k-points moved r²SCAN's shifts by at most 0.01 eV, or 2% of their mean size. Between gases, such shifts were within about 5% of those of PySCF with all electrons, though each metal had only two or three gases. No larger cell was tried, and no second code has repeated a film. Against hydroxyls' measured O 1s shifts in eight crystalline hydroxides and oxyhydroxides, r²SCAN's were 14% (0.16 eV) off on average, mostly too small, which passes our bar of 25%. LAK's and HSE06's were 12% off. In amorphous InGaZnO₄, ZnGa₂O₄ and ZnAl₂O₄, seven separations of O 1s from a metal's line, less the same in that metal's own oxide, were 92% (0.23 eV) off in r²SCAN, which misses that bar, though the sources themselves scatter by 0.1 to 0.3 eV. The shifts of metal–metal bonds in GaSe and InSe had the right sign and were 33% too small, but are too few for a test. No shift at a vacancy or a hydride was checked. Sites with no such form, which can be most of them, give no value. Two sites that lead to one form count once, and a quantity is over those that have it in all its methods. The methods share their atoms, so they can agree on a difference that is only the sample's scatter."], "members": [{"member": "In:Ga:Zn = 3:1:1, cooled at 10 K/ps", "note": "Over 31 values, with a standard error of about 0.01. In 9, the form is shallow in r²SCAN, and may ionise in a larger cell. In 1, the form lies over another that a wider search found at its site. In 5, the form leaves a lasting rearrangement of the film. In 1, the form relaxes to another structure in HSE06.", "r²SCAN": 0.06}, {"member": "In:Ga:Zn = 3:2:1, cooled at 10 K/ps", "note": "Over 32 values, with a standard error of about 0.02. In 3, the form relaxes to another structure in HSE06. In 5, the form is shallow in r²SCAN, and may ionise in a larger cell. In 2, the form leaves a lasting rearrangement of the film.", "r²SCAN": 0.03}]}, {"quantity": "the mean over a film of the change from the perfect film in the number of the cell's O with an initial-state shift of over +0.8 eV at charge +2", "methods_and_checks": ["Plane-wave PAW DFT in VASP 6.6.1, with the potentials In_d, Ga_d_GW, Zn, O and H, at 450 eV, in a periodic amorphous cell of about 72 metal atoms, made self-consistent at the one k-point (¼, ¼, ¼). Each run begins with a rough one in PBEsol, which in a charged cell gives a BRMIX warning, as it starts from neutral atoms. Every run is a single point at a structure that r²SCAN relaxed in our DFT code, in a cell that a learned potential had quenched. A defect's structure is a minimum from a search about one site. It needn't be the lowest there, nor its charge the stable one. The cell has one defect for about 100 O, and a uniform background cancels any charge. Its O are matched to the perfect film's by the least movement, which also names any vacant site, and a distance from the defect is from the nearest of that site and its H. r²SCAN and LAK are meta-GGAs, and HSE06 is a screened hybrid. A shift is a core electron's binding energy, as XPS sees it, less its element's mean in the perfect cell. An initial-state shift has no hole, and is that of the depth of r²SCAN's 1s level, for the metals too. A shift with the hole comes from the cost in total energy of taking an electron from one atom's O 1s, In 3d, Ga 2p or Zn 2p shell and out of the cell, while the valence electrons relax, without spin, and the atoms and the other core electrons are held. That cost less the 1s level's depth is set against its mean over eight O, or two atoms of that metal, drawn at random from the perfect cell, and the difference is added to the initial-state shift. A defect's cell is aligned with the perfect one on the levels of the half of the atoms that lie furthest from the defect. The atoms described are any hydroxyl's O, the nearest metal to any H on metal and, where electrons are trapped, the nearby metal or pair of metals whose spheres gain most s electrons in r²SCAN. Beside an H, those must also match the metals that hold the electrons in our DFT code. If that leaves no O or no metal, the most changed one is added, which is that within 4 Å whose 1s level the defect moves most, up or down. In, Ga and Zn count as bonded to O within 2.65, 2.35 and 2.5 Å, and to H within 2.45, 2.2 and 2.25, and H to O within 1.3. An initial-state shift can have the wrong sign beside a defect: in our first 450 or so defects, r²SCAN's hole added 0.4 to 1.0 eV at a hydroxyl, and took 0.3 to 1.0 eV from a metal with trapped electrons, 0.2 ± 0.1 from a hydride's metal and 0.1 ± 0.2 from an O beside a vacancy. Beside a charged defect that was alone, with no free carriers, the shifts would be roughly 0.2 eV higher for each positive charge and lower for each negative one, which can be 100% of them, and that isn't added. The few drawn atoms leave the zero of the shifts with a hole unsure by about 0.04 eV, or 8% of a shift of 0.5 eV. In five defects' cells, a cutoff of 600 eV or four k-points moved r²SCAN's shifts by at most 0.01 eV, or 2% of their mean size. Between gases, such shifts were within about 5% of those of PySCF with all electrons, though each metal had only two or three gases. No larger cell was tried, and no second code has repeated a film. Against hydroxyls' measured O 1s shifts in eight crystalline hydroxides and oxyhydroxides, r²SCAN's were 14% (0.16 eV) off on average, mostly too small, which passes our bar of 25%. LAK's and HSE06's were 12% off. In amorphous InGaZnO₄, ZnGa₂O₄ and ZnAl₂O₄, seven separations of O 1s from a metal's line, less the same in that metal's own oxide, were 92% (0.23 eV) off in r²SCAN, which misses that bar, though the sources themselves scatter by 0.1 to 0.3 eV. The shifts of metal–metal bonds in GaSe and InSe had the right sign and were 33% too small, but are too few for a test. No shift at a vacancy or a hydride was checked. Sites with no such form, which can be most of them, give no value. Two sites that lead to one form count once, and a quantity is over those that have it in all its methods. The methods share their atoms, so they can agree on a difference that is only the sample's scatter."], "members": [{"member": "In:Ga:Zn = 3:1:1, cooled at 10 K/ps", "note": "Over 34 values, with a standard error of about 0.20. In 10, the form leaves a lasting rearrangement of the film. In 1, the form relaxes to another structure in HSE06. In 5, the form lies over another that a wider search found at its site.", "r²SCAN": 0.85}, {"member": "In:Ga:Zn = 3:2:1, cooled at 10 K/ps", "note": "Over 36 values, with a standard error of about 0.23. In 7, the form lies over another that a wider search found at its site. In 11, the form leaves a lasting rearrangement of the film. In 1, the form relaxes to another structure in HSE06.", "r²SCAN": 1.36}]}, {"quantity": "the mean over a film of the change from the perfect film in the number of the cell's O with an initial-state shift of over +0.8 eV at charge 0", "methods_and_checks": ["Plane-wave PAW DFT in VASP 6.6.1, with the potentials In_d, Ga_d_GW, Zn, O and H, at 450 eV, in a periodic amorphous cell of about 72 metal atoms, made self-consistent at the one k-point (¼, ¼, ¼). Each run begins with a rough one in PBEsol, which in a charged cell gives a BRMIX warning, as it starts from neutral atoms. Every run is a single point at a structure that r²SCAN relaxed in our DFT code, in a cell that a learned potential had quenched. A defect's structure is a minimum from a search about one site. It needn't be the lowest there, nor its charge the stable one. The cell has one defect for about 100 O, and a uniform background cancels any charge. Its O are matched to the perfect film's by the least movement, which also names any vacant site, and a distance from the defect is from the nearest of that site and its H. r²SCAN and LAK are meta-GGAs, and HSE06 is a screened hybrid. A shift is a core electron's binding energy, as XPS sees it, less its element's mean in the perfect cell. An initial-state shift has no hole, and is that of the depth of r²SCAN's 1s level, for the metals too. A shift with the hole comes from the cost in total energy of taking an electron from one atom's O 1s, In 3d, Ga 2p or Zn 2p shell and out of the cell, while the valence electrons relax, without spin, and the atoms and the other core electrons are held. That cost less the 1s level's depth is set against its mean over eight O, or two atoms of that metal, drawn at random from the perfect cell, and the difference is added to the initial-state shift. A defect's cell is aligned with the perfect one on the levels of the half of the atoms that lie furthest from the defect. The atoms described are any hydroxyl's O, the nearest metal to any H on metal and, where electrons are trapped, the nearby metal or pair of metals whose spheres gain most s electrons in r²SCAN. Beside an H, those must also match the metals that hold the electrons in our DFT code. If that leaves no O or no metal, the most changed one is added, which is that within 4 Å whose 1s level the defect moves most, up or down. In, Ga and Zn count as bonded to O within 2.65, 2.35 and 2.5 Å, and to H within 2.45, 2.2 and 2.25, and H to O within 1.3. An initial-state shift can have the wrong sign beside a defect: in our first 450 or so defects, r²SCAN's hole added 0.4 to 1.0 eV at a hydroxyl, and took 0.3 to 1.0 eV from a metal with trapped electrons, 0.2 ± 0.1 from a hydride's metal and 0.1 ± 0.2 from an O beside a vacancy. Beside a charged defect that was alone, with no free carriers, the shifts would be roughly 0.2 eV higher for each positive charge and lower for each negative one, which can be 100% of them, and that isn't added. The few drawn atoms leave the zero of the shifts with a hole unsure by about 0.04 eV, or 8% of a shift of 0.5 eV. In five defects' cells, a cutoff of 600 eV or four k-points moved r²SCAN's shifts by at most 0.01 eV, or 2% of their mean size. Between gases, such shifts were within about 5% of those of PySCF with all electrons, though each metal had only two or three gases. No larger cell was tried, and no second code has repeated a film. Against hydroxyls' measured O 1s shifts in eight crystalline hydroxides and oxyhydroxides, r²SCAN's were 14% (0.16 eV) off on average, mostly too small, which passes our bar of 25%. LAK's and HSE06's were 12% off. In amorphous InGaZnO₄, ZnGa₂O₄ and ZnAl₂O₄, seven separations of O 1s from a metal's line, less the same in that metal's own oxide, were 92% (0.23 eV) off in r²SCAN, which misses that bar, though the sources themselves scatter by 0.1 to 0.3 eV. The shifts of metal–metal bonds in GaSe and InSe had the right sign and were 33% too small, but are too few for a test. No shift at a vacancy or a hydride was checked. Sites with no such form, which can be most of them, give no value. Two sites that lead to one form count once, and a quantity is over those that have it in all its methods. The methods share their atoms, so they can agree on a difference that is only the sample's scatter."], "members": [{"member": "In:Ga:Zn = 3:1:1, cooled at 10 K/ps", "note": "Over 31 values, with a standard error of about 0.19. In 9, the form is shallow in r²SCAN, and may ionise in a larger cell. In 1, the form lies over another that a wider search found at its site. In 5, the form leaves a lasting rearrangement of the film. In 1, the form relaxes to another structure in HSE06.", "r²SCAN": -0.03}, {"member": "In:Ga:Zn = 3:2:1, cooled at 10 K/ps", "note": "Over 32 values, with a standard error of about 0.14. In 3, the form relaxes to another structure in HSE06. In 5, the form is shallow in r²SCAN, and may ionise in a larger cell. In 2, the form leaves a lasting rearrangement of the film.", "r²SCAN": 0.28}]}]}